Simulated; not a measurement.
{"capacitor": "A film of polar (Pca2₁) HfO₂ (001), 8 cation planes thick, at the polar bulk's lattice, between SrO-ended SrVO₃(001) electrodes", "model": "It's a periodic stack at 0 K, which starts as one domain with abrupt, coherent interfaces, though the search may move their outermost anions. One slab of the electrode joins the film's top to the next image's bottom, which shorts the capacitor. The cell's area is 26.2 Å², each plane has 2 of the film's cations, and the electrodes are strained onto it. Unless a change is named, the film starts stoichiometric, with each face ending in half of a plane of O, one for each outermost cation. Polarisation is counted from the cubic fluorite's, with every O kept between its two planes of cations.", "method": "Plane-wave PAW DFT in VASP 6.6.1 at 520 eV, with 6 irreducible k-points, Gaussian smearing of 0.15 eV and no spin. For each face the learned potential PET-MAD proposed structures, from a basin-hopping search of the registry and the outermost atoms' places, at one orientation of the electrode. Where it found several low ones, they were ranked by three DFT steps each, in a film of 6 cation planes whose middle was held as in the bulk. The whole stack's atoms and its third cell vector were then relaxed in r²SCAN+rVV10, with PET-MAD proposing the steps. Every other method is a single point on that structure. A barrier is the distance from the Fermi level to the film's band edge, extrapolated to its outermost cations along the straight line of the electrostatic potential at its middle's atoms, whose slope is the field. In a polar (001) fluorite that line is fitted with a tail from each face, which falls to 31% a plane, so its field is the one that the middle would have without the faces' distortions. r²SCAN+rVV10's edges are those of a crystal that repeats the film's middle, on a Γ-centred mesh and without spin–orbit coupling. Each other method's edges are those, moved by its difference from r²SCAN+rVV10 in the bulk. r²SCAN+rVV10, PBEsol, LDA and RPBE, whose gaps are too small, are each self-consistent in the whole stack. The values with HSE06's edges keep r²SCAN+rVV10's potential and Fermi level in the stack. The polarisation is the Berry phase of the crystal that repeats the middle, and the displacement field adds the electrons' response to the film's field, by PBEsol's optical permittivity. A layer's offset is null where it lacks a fifth or more of the bulk's anions. A contact is a pair within 1.2 times the sum of its covalent radii, and isn't a bond where anions lie between two metals.", "known_errors": "These ideal interfaces miss our marks against measured ones, which are rough, oxidised and full of defects. Our 52 barriers with HSE06's edges are a mean of 0.6 eV (28%) off, counting three that we couldn't calculate as wholly wrong, and their changes between electrodes 0.47 eV (94%), with 71% of signs right. In GaN the Fermi level always came out too near the valence band, by up to 1.2 eV. In our own tests, HSE06 in the whole stack differed from its edges alone by a mean of 0.15 eV, and by up to 0.7 (25%). An electrode twice as thick moved two stacks' barriers by up to 0.07 eV (3%), and Quantum ESPRESSO matched VASP's PBEsol barriers to a mean of 0.01 eV (under 1%). The barriers' changes on switching also miss our mark. Eight are a mean of 0.7 eV (130%) from measured ones, which is worse than guessing no change. SrRuO₃'s screening length on BaTiO₃ is 2.1 and 3.4 times two measured ones. An electrode twice as thick moved two stacks' changes by 0.05 eV (14 and 10%). Faces of nearly the same energy can have very different barriers, and the search can miss a lower one. Between HfO₂, Hf₀.₅Zr₀.₅O₂ and ZrO₂ on one electrode, beyond the usual shift between those films, 30% of the barriers differed by over 0.25 eV (14% of their mean), and the worst by 2.5 eV, which can reverse the change on switching. So such a difference may come from the face that was found, and not from the film or electrode.", "doubts": ["The electrode is strained by up to 7.2%."], "the_film's_bulk": {"lattice": "stress-free", "atoms_in_its_cell": 12, "that_cell's_r²SCAN+rVV10_edges_A": [5.221, 5.012, 5.035], "angles_deg": [90.0, 90.0, 90.0], "gaps_eV": {"r²SCAN+rVV10": 4.95, "LDA": 4.28, "RPBE": 4.54, "TASK": 5.82, "HSE06": 6.12}, "the_polar_phase's_r²SCAN+rVV10_polarisation_across_the_film_uC_per_cm2": 54.8, "its_PBEsol_optical_permittivity": 5.0}, "the_electrodes": {"crystal": "cubic perovskite SrVO₃", "face": "SrO-ended SrVO₃(001)", "r²SCAN+rVV10_bulk_a_b_c_A": [3.82, 3.82, 3.82], "principal_strains_to_fit_the_film_percent": [-3.3, -7.2], "atomic_planes": 7, "atoms_in_its_first_plane": {"O": 2, "Sr": 2}}, "on_switching": {"about": "The downward state is the upward one inverted. Each polarity has its own lowest interfaces, so these include any change in their bonding or registry, which a real electrode may not follow. The effective screening length is ε₀ times the barrier's change over the displacement field's, and is negative where that bonding outweighs the imperfect screening.", "either_electrode": {"electron_barrier_with_the_polarisation_pointing_away_less_towards_it_eV": {"r²SCAN+rVV10": -0.89, "LDA": -0.88, "RPBE": -0.92, "the_methods_agree_in_sign": "yes", "PBEsol_on_a_finer_k-mesh": -0.89, "r²SCAN+rVV10_with_spin": -0.89}, "r²SCAN+rVV10_effective_screening_length_A": -0.061}}, "polarised_upwards": {"outcome": "It stays polar, with 114% of the bulk's polarisation across its middle.", "between_the_outermost_cation_planes_A": 17.36, "barriers_at_the_bottom_and_top_eV": {"HSE06's edges on r²SCAN+rVV10's line-up": {"for_electrons": [2.32, 3.21], "for_holes": [3.88, 2.99]}, "r²SCAN+rVV10": {"for_electrons": [1.9, 2.79], "for_holes": [3.13, 2.24]}, "LDA": {"for_electrons": [1.6, 2.49], "for_holes": [2.76, 1.88]}, "RPBE": {"for_electrons": [1.77, 2.69], "for_holes": [2.86, 1.94]}, "PBEsol_on_a_finer_k-mesh": {"for_electrons": [1.66, 2.55], "for_holes": [2.79, 1.9]}, "r²SCAN+rVV10_with_spin": {"for_electrons": [2.22, 3.11], "for_holes": [2.81, 1.92]}}, "upward_field_in_the_film_MV_per_cm": {"r²SCAN+rVV10": 5.1, "LDA": 5.1, "RPBE": 5.3}, "r²SCAN+rVV10_in_the_middle": {"upward_polarisation_of_its_structure_at_no_field_uC_per_cm2": 62.4, "upward_displacement_field_uC_per_cm2": 64.6, "strain_across_the_film_percent": -0.5}, "r²SCAN+rVV10_cation_planes_from_the_bottom": {"height_A": [0.0, 2.49, 5.02, 7.53, 10.04, 12.54, 15.02, 17.36], "cations'_offset_above_their_layer's_anions_A": [null, 0.33, 0.33, 0.33, 0.33, 0.34, 0.36, null], "that_offset_in_the_bulk_A": [0.29, 0.29, 0.29, 0.29, 0.29, 0.29, 0.29, 0.29], "states_at_the_Fermi_level_per_eV_and_cation": [0.0021, 6.9e-05, 3.9e-06, 5.5e-07, 3e-06, 3.8e-05, 0.00022, 0.0082], "nearest_phase_of_each_pair_of_neighbouring_layers": ["polar upwards", "polar upwards", "polar upwards", "polar upwards", "polar upwards", "polar upwards", "polar upwards, but distorted"], "cations'_mean_Bader_charge_e": [2.6, 2.66, 2.66, 2.66, 2.66, 2.66, 2.66, 2.59]}, "r²SCAN+rVV10_interfaces": {"bottom": {"outermost_cations_to_the_electrode's_first_plane_A": 3.2, "that_plane's_buckling_A": 0.32, "outermost_non-metals'_heights_beyond_those_cations_A": {"O": [1.23, 1.23]}, "contacts_from_the_film_to_the_electrode": [{"pair": "O–Sr", "per_nm2": 15.3, "shortest_and_mean_A": [2.47, 2.5]}, {"pair": "Hf–Sr", "per_nm2": 30.6, "shortest_and_mean_A": [3.71, 3.98]}], "Bader_charge_of_the_electrode's_nearer_half_e_per_nm2": 2.49, "outermost_non-metals'_mean_Bader_charges_e": {"O": -1.33}, "search": "PET-MAD relaxed 192 structures, and DFT tried 2. In J/m² over the chosen one they had 0.00, 0.45 in r²SCAN+rVV10, roughly, and 0.00, 0.27 on PET-MAD."}, "top": {"outermost_cations_to_the_electrode's_first_plane_A": 2.31, "that_plane's_buckling_A": 0.6, "outermost_non-metals'_heights_beyond_those_cations_A": {"O": [0.24, 0.25]}, "contacts_from_the_film_to_the_electrode": [{"pair": "Hf–O", "per_nm2": 7.6, "shortest_and_mean_A": [2.04, 2.04]}, {"pair": "O–Sr", "per_nm2": 7.6, "shortest_and_mean_A": [2.46, 2.46]}, {"pair": "Hf–Sr", "per_nm2": 30.6, "shortest_and_mean_A": [3.55, 3.66]}], "Bader_charge_of_the_electrode's_nearer_half_e_per_nm2": -1.37, "outermost_non-metals'_mean_Bader_charges_e": {"O": -1.34}, "search": "Of 192 structures relaxed on PET-MAD, no other was distinct and low enough to try in DFT."}}, "r²SCAN+rVV10_structure": {"formula": "O52Hf16Sr8V6", "cell_A": [[0.0, 5.012, 0.0], [-5.221, 0.0, 0.0], [-2.437, -0.002, 35.252]], "atoms_x_y_z_A": "O -2.79 2.55 -7.34; O -0.18 4.99 -7.33; Sr -0.20 2.52 -7.27; Sr -2.81 0.01 -7.26; O -4.29 1.48 -5.38; O -1.68 1.04 -5.34; O -1.25 3.55 -5.19; V -2.77 2.48 -5.16; V -0.16 0.04 -5.16; O -3.86 3.98 -5.16; O -2.78 2.33 -3.36; O -0.17 0.19 -3.36; Sr -0.12 2.65 -3.05; Sr -2.73 4.88 -3.04; O -4.05 3.86 -1.23; O -1.44 3.65 -1.23; Hf -2.77 2.75 0.00; Hf -0.16 4.75 0.00; O -4.55 1.59 0.50; O -1.94 0.90 0.50; O -3.87 3.96 1.29; O -1.26 3.54 1.29; Hf -5.04 2.55 2.49; Hf -2.43 4.94 2.50; O -3.28 1.64 3.12; O -0.67 0.85 3.12; O -3.97 3.96 3.75; O -1.36 3.53 3.75; Hf -2.78 2.60 5.02; Hf -0.17 4.90 5.02; O -4.55 1.63 5.63; O -1.94 0.85 5.63; O -3.86 3.96 6.26; O -1.25 3.53 6.26; Hf -2.44 4.91 7.53; Hf -5.05 2.58 7.53; O -0.66 0.85 8.14; O -3.27 1.64 8.15; O -3.98 3.97 8.78; O -1.36 3.53 8.78; Hf -2.79 2.59 10.04; Hf -0.18 4.91 10.04; O -4.58 1.65 10.63; O -1.96 0.84 10.63; O -3.87 3.98 11.29; O -1.26 3.52 11.29; Hf -2.43 4.93 12.53; Hf -5.04 2.58 12.54; O -3.22 1.70 13.06; O -0.61 0.79 13.06; O -3.95 4.00 13.82; O -1.34 3.51 13.82; Hf -2.81 2.61 15.02; Hf -0.20 4.90 15.02; O -4.66 1.73 15.37; O -2.05 0.78 15.37; O -3.96 4.03 16.37; O -1.35 3.49 16.37; Hf -2.47 0.07 17.36; Hf -5.08 2.45 17.36; O -3.12 1.94 17.60; O -0.51 0.57 17.61; O -0.06 2.67 19.37; O -2.67 4.86 19.38; Sr -2.66 2.48 19.96; Sr -0.05 0.05 19.97; O -1.41 1.34 21.77; O -4.02 1.20 21.84; O -3.88 3.70 21.84; O -1.27 3.85 21.90; V -0.03 2.53 22.02; V -2.65 0.01 22.02; O -0.03 2.50 23.89; O -2.64 0.04 23.89; Sr -2.64 2.53 23.95; Sr -0.03 0.01 23.96; O -1.51 3.58 25.90; O -4.12 3.97 25.91; O -3.74 1.46 25.93; O -1.13 1.08 25.94; V -0.02 2.52 25.98; V -2.63 0.01 25.98"}}, "notes_on_the_results": {"doubts": ["In this stack, spin moves r²SCAN+rVV10's barriers by up to 0.324 eV (6.6% of its gap), and the voltage across the film from 0.891 to 0.893 V (by 0%)."]}, "run_times": ["r²SCAN+rVV10 relaxation of the film's bulk crystal in VASP (12 atoms): 678 s on 32 vCPUs (AMD EPYC).", "r²SCAN+rVV10, PBEsol, LDA, RPBE, TASK band edges of the film's bulk crystal in VASP (12 atoms): 100 s on 32 vCPUs (AMD EPYC).", "HSE06 band edges of the film's bulk crystal in VASP (12 atoms): 1,671 s on 32 vCPUs (AMD EPYC).", "r²SCAN+rVV10 Berry phases and PBEsol optical permittivity of the film's bulk crystal in VASP (12 atoms): 1,045 s on 32 vCPUs (AMD EPYC).", "r²SCAN+rVV10 relaxation of an electrode's bulk crystal in VASP (5 atoms): 609 s on 16 vCPUs (AMD EPYC).", "search for an interface's structure with the learned potential PET-MAD, 2 runs (58 atoms): 295 to 387 s each on 32 vCPUs (AMD EPYC, Intel Xeon).", "first relaxation of a capacitor with the learned potential PET-MAD, 3 runs (70 to 82 atoms): 14 to 17 s each on 8 vCPUs (AMD EPYC).", "r²SCAN+rVV10 relaxation of a capacitor in VASP, with steps from PET-MAD, 3 runs (70 to 82 atoms): 1,367 to 3,739 s each on 32 vCPUs (AMD EPYC, Intel Xeon).", "r²SCAN+rVV10 single point of a capacitor in VASP, with Bader charges by critic2 (82 atoms): 1,044 s on 32 vCPUs (AMD EPYC).", "PBEsol, LDA, RPBE single points of a capacitor in VASP (82 atoms): 736 s on 32 vCPUs (AMD EPYC).", "PBEsol single point of a capacitor in VASP (82 atoms): 782 s on 32 vCPUs (AMD EPYC).", "r²SCAN+rVV10 single point of a capacitor with spin in VASP (82 atoms): 1,540 s on 32 vCPUs (AMD EPYC).", "single points of a capacitor in VASP, with no result: 745 s on 32 vCPUs (AMD EPYC).", "r²SCAN+rVV10 band edges and Berry phase of a crystal that repeats the film's middle in VASP (12 atoms): 101 s on 32 vCPUs (AMD EPYC)."]}